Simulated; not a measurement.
{"formula": "Ca6Ge2ON", "space_group": "Fm-3m", "property": "electric field gradients and quadrupole couplings", "method": {"name": "r²SCAN", "program": "dft", "known_error": "In our tests on 74 crystals, 83 quadrupole couplings of various elements lay typically 10% from the measured ones, and within 25% four times in five, though small ones can be far off."}, "notes": ["The gradients are for atoms at rest. Vzz is the tensor's principal value of largest size. A coupling is the size of eQVzz/h, for the isotope's tabulated quadrupole moment Q (Stone, IAEA, INDC(NDS)-0833, 2021)."], "structure": {"cell": {"a": 9.49}, "sites": [["Ca", "24e", 0.2519, 0, 0], ["Ge", "8c", 0.25, 0.25, 0.25], ["O", "4a", 0, 0, 0], ["N", "4b", 0.5, 0.5, 0.5]], "relaxed_in": "r²SCAN", "starting_structure": "a calculated one from the Alexandria database"}, "values": {"sites": {"Ca": {"Vzz_1e21_V_per_m2": -6.93, "asymmetry": 0.0, "Vzz_axis": "along ⟨100⟩ (along its bonds to N and O)", "isotope": "43Ca", "quadrupole_coupling_size_MHz": 6.83, "highest_NQR_line_MHz": 1.46}, "Ge": {"Vzz_1e21_V_per_m2": 0.0}, "O": {"Vzz_1e21_V_per_m2": 0.0}, "N": {"Vzz_1e21_V_per_m2": 0.0}}}, "ground_state": {"method": "r²SCAN", "program": "dft", "energy_above_hull_meV_per_atom": 0, "magnetic_order": "none"}, "notes_on_the_results": {"notes": ["Among the atoms of Ca, Vzz lies along 3 different directions."]}, "run_times": {"this_property": ["r²SCAN single point with electric field gradients, 2 runs (10 atoms): 14 s (1,024 k-points) and 19 s (12×12×12 k-mesh) on 4 vCPUs (AMD EPYC)."]}}